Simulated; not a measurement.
{"formula": "CdBiSb", "space_group": "P1", "property": "relaxed structure and formation energy", "method": {"name": "r²SCAN+rVV10", "program": "our DFT code", "known_error": "On compounds with a large volume per atom in our tests, it missed measured formation enthalpies by 0.06 eV per atom and volumes by 1.7% on average. Its competing phases and elements may have used one too. Put on one zero, their energies agreed within 0.13 meV per atom in nine of ten, but about one magnetic run in fifty ended in another state."}, "notes": ["A learned potential took the relaxation's first steps, and DFT finished it. No distortion of lower symmetry was looked for, except any that an order of spins or orbitals brings, so the crystal may be unstable against one.", "The values with spin–orbit coupling rest on a further run, with no atom moved. All the others leave it out. In our tests on six compounds, our DFT code and VASP differed by 0.01 eV per atom on average in the coupling's effect on the formation energy.", "The hull is built from a list of measured and predicted phases of these elements, in the same method. Most of those were relaxed by a learned potential and then loosely by DFT, which in a few left the potential's cell as it was.", "Without spin–orbit coupling, which lowers free atoms of Tl, Pb, Bi and Po, the cohesive energy is too high.", "The states at the Fermi level are averaged over about 0.1 eV.", "A label such as Cd1 counts that element's sites, in the structure's order.", "Our list of phases has no other structure of this formula, so none was compared."], "structure": {"cell": {"a": 4.249, "b": 6.438, "c": 6.906, "alpha": 103.76, "beta": 108.59, "gamma": 89.9}, "sites": [["Cd", "1a", 0, 0, 0], ["Cd", "1a", 0.0115, 0.4895, 0.0094], ["Bi", "1a", 0.3583, 0.1824, 0.6916], ["Bi", "1a", 0.3751, 0.6608, 0.6981], ["Sb", "1a", 0.6608, 0.0503, 0.3289], ["Sb", "1a", 0.6674, 0.6073, 0.3342]], "relaxed_in": "r²SCAN+rVV10", "before_relaxation": {"source": "a calculated one from the Alexandria database", "space_group": "P1", "cell": {"a": 4.302, "b": 6.592, "c": 6.951, "alpha": 103.75, "beta": 107.66, "gamma": 90.83}, "sites": [["Cd", "1a", 0, 0, 0], ["Cd", "1a", 0.0052, 0.4912, 0.0148], ["Bi", "1a", 0.3425, 0.18, 0.6888], ["Bi", "1a", 0.3448, 0.6617, 0.6995], ["Sb", "1a", 0.6684, 0.0501, 0.3358], ["Sb", "1a", 0.6718, 0.6103, 0.3443]]}}, "values": {"formation_energy_eV_per_atom": 0.062, "energy_above_hull_meV_per_atom": 116, "cohesive_energy_eV_per_atom": 2.16, "band_gap_eV": 0.0, "states_at_fermi_level_per_eV_per_atom": 0.37, "unenhanced_sommerfeld_coefficient_mJ_per_K2_per_mol_of_atoms": 0.88, "density_g_per_cm3": 8.49, "volume_Å3_per_atom": 28.89, "magnetic_order": "none", "formation_energy_with_spin_orbit_eV_per_atom": 0.073, "band_gap_with_spin_orbit_eV": 0.0, "states_at_fermi_level_with_spin_orbit_per_eV_per_atom": 0.41, "dimensions_of_bonding": 3, "is_polar": true, "nearest_neighbours_Å": {"Sb–Sb": 2.86, "Cd–Sb": 2.93, "Bi–Bi": 3.07}, "neighbours": {"Cd1": "2 Sb at 2.96 and 3.01 Å, 2 Cd at 3.14 and 3.30 Å and 4 Bi at 3.24 to 3.41 Å", "Cd2": "2 Sb at 2.93 and 3.00 Å, 2 Cd at 3.14 and 3.30 Å and 4 Bi at 3.24 to 3.39 Å", "Bi1": "2 Bi at 3.07 and 3.37 Å, 2 Sb at 3.11 and 3.17 Å and 4 Cd at 3.24 to 3.39 Å", "Bi2": "2 Bi at 3.07 and 3.37 Å, 2 Sb at 3.09 and 3.20 Å and 4 Cd at 3.24 to 3.41 Å", "Sb1": "1 Sb at 2.86 Å, 2 Cd at 2.96 and 3.01 Å and 2 Bi at 3.11 and 3.17 Å", "Sb2": "1 Sb at 2.86 Å, 2 Cd at 2.93 and 3.00 Å and 2 Bi at 3.09 and 3.20 Å"}, "lowest_mixture_of_other_formulas": [{"formula": "CdSb", "space_group": "Pbca", "share_of_atoms": 0.667, "formation_energy_eV_per_atom": -0.082, "structure_is_from": "the Materials Project"}, {"formula": "Bi", "share_of_atoms": 0.333}], "energy_above_that_mixture_meV_per_atom": 116}, "notes_on_the_results": {"notes": ["The formation energy is relative to hcp Cd, rhombohedral Bi and rhombohedral Sb.", "No lower state came from starting with parallel spins."]}, "run_times": {"relaxation_and_ground_state": ["The learned potential PET-MAD, first guess at the structure, which DFT may not use (6 atoms): 16 s on 4 vCPUs (AMD EPYC).", "Our DFT code, r²SCAN+rVV10 single point, 2 runs (6 atoms): 21 s (200 k-points, light settings) and 23 s (60 k-points, spin-polarised) on 4 vCPUs (AMD EPYC).", "Our DFT code, r²SCAN+rVV10 single point, 3 runs (6 atoms): from 12 s (200 k-points, spin-polarised, light settings) to 22 s (560 k-points) on 16 vCPUs (AMD EPYC), summing to 47 s.", "Our DFT code, r²SCAN+rVV10 relaxation, 2 runs (6 atoms): 57 s (240 k-points, 14 steps) and 94 s (560 k-points, 10 steps) on 16 vCPUs (AMD EPYC).", "Our DFT code, r²SCAN+rVV10 single point with band energies (6 atoms, 288 k-points, bands at 729 k-points): 36 s on 16 vCPUs (AMD EPYC).", "Our DFT code, r²SCAN+rVV10 single point with density of states (6 atoms, 112 k-points, 896-point k-mesh for the density of states): 17 s on 16 vCPUs (AMD EPYC).", "Our DFT code, r²SCAN+rVV10+SOC single point with density of states (6 atoms, 112 k-points, 896-point k-mesh for the density of states): 57 s on 16 vCPUs (AMD EPYC).", "Together these used 86 vCPU-minutes."]}}